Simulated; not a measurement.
{"series": "Mn between the atoms in 3C-SiC, at each charge, as a scatterer of heat", "what_changes": "the charge", "about": "These values are gathered from the members' own records, and the series may have further members that aren't given here. A pair of members is compared in the methods that have both. The methods disagree on it if two put it in opposite orders, each by more than any stated margin, and it's otherwise too close to tell if one is within that margin. Signs are counted likewise. A percentage is null where the mean size is within the margin. Agreement between methods doesn't show that they're right.", "quantities": [{"quantity": "the thermal resistivity that 1e20 defects per cm³ add at 300 K, in m K/kW", "methods_and_checks": ["Each value is from VASP's force constants in that method, our T-matrix for one defect, and phono3py's Boltzmann equation, with our own sum over the three lowest branches. HSE06 and PBEsol take part of their force constants from r²SCAN, so the three aren't independent. Scattering by free carriers is left out, and for dopants that give them the measured added resistivity is typically four times r²SCAN's. For other impurities r²SCAN's is typically off by a factor of 1.6, either way. Both missed our pass mark of 1.5. Defects nearly always lower the conductivity, so the tally of signs says little here."], "members": [{"member": "a charge of +2", "r²SCAN": 2.91, "HSE06": 2.91, "PBEsol": 3.03}, {"member": "a charge of +1", "r²SCAN": 2.15, "HSE06": 2.05, "PBEsol": 2.28}], "agreement": {"all methods": {"on_each_member's_sign": {"agree": 2, "disagree": 0}, "on_each_pair's_order": {"agree": 1, "disagree": 0}}, "HSE06 against r²SCAN": {"on_each_member's_sign": {"agree": 2, "disagree": 0}, "on_each_pair's_order": {"agree": 1, "disagree": 0}, "mean_difference": -0.05, "mean_absolute_difference_as_percent_of_the_mean_size": 2.0, "mean_absolute_difference_in_changes_between_members_as_percent_of_their_mean_size": 13.2}, "PBEsol against r²SCAN": {"on_each_member's_sign": {"agree": 2, "disagree": 0}, "on_each_pair's_order": {"agree": 1, "disagree": 0}, "mean_difference": 0.125, "mean_absolute_difference_as_percent_of_the_mean_size": 4.9, "mean_absolute_difference_in_changes_between_members_as_percent_of_their_mean_size": 1.3}}}, {"quantity": "the fall in the conductivity, as a mean over directions, at 300 K with 1e20 defects per cm³, in per cent", "methods_and_checks": ["Each value is from VASP's force constants in that method, our T-matrix for one defect, and phono3py's Boltzmann equation, with our own sum over the three lowest branches. HSE06 and PBEsol take part of their force constants from r²SCAN, so the three aren't independent. Scattering by free carriers is left out, and for dopants that give them the measured added resistivity is typically four times r²SCAN's. For other impurities r²SCAN's is typically off by a factor of 1.6, either way. Both missed our pass mark of 1.5. Defects nearly always lower the conductivity, so the tally of signs says little here."], "members": [{"member": "a charge of +2", "r²SCAN": 58.1, "HSE06": 60.1, "PBEsol": 58.4}, {"member": "a charge of +1", "r²SCAN": 50.6, "HSE06": 51.4, "PBEsol": 51.4}], "agreement": {"margin": 1.0, "all methods": {"on_each_member's_sign": {"agree": 2, "disagree": 0}, "on_each_pair's_order": {"agree": 1, "disagree": 0}}, "HSE06 against r²SCAN": {"on_each_member's_sign": {"agree": 2, "disagree": 0}, "on_each_pair's_order": {"agree": 1, "disagree": 0}, "mean_difference": 1.4, "mean_absolute_difference_as_percent_of_the_mean_size": 2.6, "mean_absolute_difference_in_changes_between_members_as_percent_of_their_mean_size": 16.0}, "PBEsol against r²SCAN": {"on_each_member's_sign": {"agree": 2, "disagree": 0}, "on_each_pair's_order": {"agree": 1, "disagree": 0}, "mean_difference": 0.55, "mean_absolute_difference_as_percent_of_the_mean_size": 1.0, "mean_absolute_difference_in_changes_between_members_as_percent_of_their_mean_size": 6.7}}}]}